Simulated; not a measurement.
{"formula": "NH4V(HPO3)2", "space_group": "Cmc2_1", "property": "electronic permittivity and Born charges", "method": {"name": "HSE06 perturbation theory, with the ions held, on the structure from r²SCAN+U+rVV10 (U = 1 eV on V), in its magnetic order and averaged over that order's domains", "program": "dft", "known_error": "In our tests of HSE06 on 15 magnetic insulators, beside four in which it gave no value or didn't finish, the electronic permittivity was typically 6% from the measured one, and no crystal's mean error was much over 10%, except in two compounds of Eu, whose values were 20 and 51% too high, but no tested crystal was molecular or hydrogen-bonded or was made of layers or chains."}, "notes": ["The indices and the reflectance, at normal incidence, hold well below the gap and above the vibrations, and the polarisability is by Clausius and Mossotti's relation. A single permittivity is a mean over directions, and the single index and the reflectance follow from the mean electronic permittivity. The principal indices are listed lowest first, and the birefringence is their spread.", "Tensors have x along a and y in the plane of a and b, and a Born tensor is that of the atom at its site's listed position, with a row for each direction of the field. An element's sites are numbered in the structure's order.", "The structure's stability wasn't tested in HSE06.", "The remaining notes are on the crystal's structure and ground state.", "In our tests on oxides, the gap in r²SCAN with a U missed measured ones by 0.5 eV on average, and was about as often too wide as too narrow.", "r²SCAN+U+rVV10 can choose the wrong magnetic order, or give one to a crystal that really has none.", "With a U, an order of the d orbitals can distort a crystal far more than it really does."], "structure": {"cell": {"a": 5.306, "b": 9.335, "c": 12.364}, "sites": [["N", "4a", 0, 0.1719, 0], ["H", "4a", 0, 0.0973, 0.0619], ["H", "4a", 0, 0.1712, 0.5501], ["H", "4a", 0, 0.2706, 0.0347], ["H", "4a", 0, 0.5, 0.2339], ["H", "8b", 0.1602, 0.1617, 0.9538], ["V", "4a", 0, 0.1702, 0.2916], ["P", "4a", 0, 0.1625, 0.663], ["P", "4a", 0, 0.4963, 0.8465], ["O", "4a", 0, 0.0024, 0.6875], ["O", "4a", 0, 0.3495, 0.3904], ["O", "8b", 0.2373, 0.4173, 0.8846], ["O", "8b", 0.2381, 0.2387, 0.7002]], "relaxed_in": "r²SCAN+U+rVV10 (U = 1 eV on V)", "starting_structure": "a calculated one from the Materials Cloud three-dimensional crystals database, as copied in the data set Massive Atomic Diversity"}, "values": {"electronic_permittivity": 2.78, "refractive_index": 1.67, "principal_refractive_indices": [1.588, 1.682, 1.729], "birefringence": 0.14, "reflectance_below_the_gap": 0.063, "electronic_polarisability_Å3_per_formula_unit": 13.6, "electronic_permittivity_tensor": [[2.99, 0, 0], [0, 2.83, 0], [0, 0, 2.52]], "born_charges_e": [{"site": "N", "mean": -0.64, "tensor": [[-0.66, 0, 0], [0, -0.5, 0.14], [0, 0.17, -0.75]]}, {"site": "H1", "mean": 0.57, "tensor": [[0.22, 0, 0], [0, 0.58, -0.38], [0, -0.39, 0.89]]}, {"site": "H2", "mean": -0.21, "tensor": [[-0.26, 0, 0], [0, -0.25, 0], [0, 0, -0.14]]}, {"site": "H3", "mean": 0.39, "tensor": [[0.36, 0, 0], [0, 0.32, -0.01], [0, -0.02, 0.51]]}, {"site": "H4", "mean": -0.19, "tensor": [[-0.21, 0, 0], [0, -0.2, -0.01], [0, 0.02, -0.16]]}, {"site": "H5", "mean": 0.5, "tensor": [[0.71, -0.03, -0.26], [-0.07, 0.36, 0.04], [-0.31, 0.05, 0.44]]}, {"site": "V", "mean": 3.75, "tensor": [[4.57, 0, 0], [0, 3.93, -0.3], [0, -0.25, 2.73]]}, {"site": "P1", "mean": 3.36, "tensor": [[4.03, 0, 0], [0, 3.95, 0.13], [0, 0.26, 2.1]]}, {"site": "P2", "mean": 3.13, "tensor": [[4.04, 0, 0], [0, 3.85, -0.07], [0, 0.22, 1.5]]}, {"site": "O1", "mean": -1.85, "tensor": [[-1.09, 0, 0], [0, -3.06, 0.59], [0, 0.31, -1.41]]}, {"site": "O2", "mean": -1.82, "tensor": [[-1.48, 0, 0], [0, -2.75, 0.08], [0, 0.08, -1.23]]}, {"site": "O3", "mean": -1.83, "tensor": [[-2.71, 0.88, 0.09], [0.81, -1.64, -0.03], [0.16, -0.13, -1.13]]}, {"site": "O4", "mean": -1.91, "tensor": [[-2.77, -0.88, -0.87], [-0.85, -1.65, -0.49], [-0.64, -0.43, -1.32]]}]}, "ground_state": {"method": "r²SCAN+U+rVV10", "program": "dft", "energy_above_hull_meV_per_atom": 0, "magnetic_order": "antiferromagnetic"}, "notes_on_the_results": {"notes": ["Light that passes straight through the layers has indices of 1.682 and 1.729, which differ by 0.046.", "The remaining notes are on the crystal's structure and ground state.", "The crystal's relaxation began in space group P6_3mc with 32 atoms in the primitive cell, and didn't keep that symmetry."]}, "run_times": {"this_property": ["HSE06 single point (64 atoms, 8 k-points, spin-polarised): 43 min on 16 vCPUs (Intel Xeon).", "HSE06 DFPT permittivity and Born charges with their ground state (64 atoms, 8 k-points, further k-points of its own for the field's response, spin-polarised): 19 min on 32 vCPUs (Intel Xeon).", "Together these used 22 vCPU-hours."]}}